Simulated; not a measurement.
{"formula": "NaNiO2", "space_group": "C2/m", "property": "relaxed structure and ground state", "method": {"name": "vdW-DF2", "program": "VASP 6.6.1", "in_general": "The crystal is relaxed with density functional theory in VASP, a plane-wave PAW code, using vdW-DF2, a nonlocal van der Waals functional, with spin. DFT starts from a learned potential's guess (PET-MAD or PET-OMat) where that lies near the starting structure, and from the starting structure too where the guess goes far. A few collinear magnetic orders are tried wherever a moment survives, and the relaxation keeps the starting symmetry unless such an order lowers it. All this is at 0 K, for perfectly ordered crystals, without zero-point energy, spin–orbit coupling or a Hubbard U. VASP gives the energies, forces and stresses, and our own optimiser moves the atoms and the cell, with the stress corrected for the finite cutoff.", "caveats": ["This functional's exchange is a GGA's, which makes a magnetic insulator's gap far too narrow, or closes it. In our test rev-vdW-DF2 gave NiCl₂ 1.0 eV, where HSE06 gave 4.2."]}, "notes": ["This functional's exchange is a GGA's, which makes a magnetic insulator's gap far too narrow, or closes it. In our test rev-vdW-DF2 gave NiCl₂ 1.0 eV, where HSE06 gave 4.2."], "caution": "Some of these results are doubtful; see the notes after them.", "values": {"volume_Å3_per_atom": 10.7, "density_g_per_cm3": 4.41, "formation_energy_eV_per_atom": -1.441, "band_gap_eV": 0.11, "least_direct_gap_eV": 0.46, "magnetic_order": "ferromagnetic", "net_spin_moment_μB_per_formula_unit": 1.0, "largest_atomic_spin_moment_μB": 0.72}, "structure": {"cell": {"a": 5.584, "b": 2.911, "c": 5.673, "beta": 111.9}, "sites": [["Na", "2a", 0, 0, 0], ["Ni", "2d", 0, 0.5, 0.5], ["O", "4i", 0.2113, 0, 0.7003]], "relaxed_in": "vdW-DF2", "starting_structure": "a measured one from the Crystallography Open Database", "before_relaxation": {"space_group": "C2/m", "cell": {"a": 5.33, "b": 2.86, "c": 5.59, "beta": 110.5}, "sites": [["Na", "2a", 0, 0, 0], ["Ni", "2d", 0, 0.5, 0.5], ["O", "4i", 0.222, 0, 0.705]]}}, "measured": ["Measured at an unlisted temperature: a = 5.330 Å, b = 2.860 Å, c = 5.590 Å and β = 110.50° (Dyer et al., Journal of the American Chemical Society 76, 1499, 1954; COD 4124638). The relaxed volume is 7.2% larger. In the measured cell, the relaxed fractional coordinates put every atom within 0.06 Å of its measured place."], "notes_on_the_results": {"notes": ["Relaxed NaNiO₂: space group C2/m, 4 atoms in the primitive cell, 10.70 Å³ per atom, 4.41 g/cm³", "Neighbours: Na has 6 O (4 at 2.36 and 2 at 2.40 Å) [NaO₆ octahedron, angles 76 to 104°]. Ni has 6 O (4 at 1.95 and 2 at 2.29 Å) [NiO₆ octahedron, uneven bonds, angles 83 to 97°]. O has 3 Ni (2 at 1.95 and 1 at 2.29 Å, the nearest two 97° apart) and 3 Na (2 at 2.36 and 1 at 2.40 Å). The shortest Na–Na distance is 2.91 Å, Ni–Ni 2.91 Å and Na–Ni 3.15 Å.", "Formation energy: −1.441 eV per atom, from bcc Na (space group Im-3m), ferromagnetic fcc Ni (space group Fm-3m) and O₂ molecules.", "Magnetism: undecided, since the lowest states are too close to rank with confidence. One has opposed spins and no net moment, and the results here are for another, which is ferromagnetic, with a net moment of 1.00 μB per formula unit (μ₀M = 0.272 T). The moments within atomic spheres, whose radii are about 0.4 of each atom's shortest bond and so grow with it, are Ni 0.72, O 0.11 μB.", "No state is clearly lower than this one, of those found from 12 collinear starts. On the structure relaxed from parallel spins, rougher runs with fewer k-points give the states these energies in meV per Ni, by the share of Ni–Ni pairs that are opposed: none at 2.91 Å, none at 3.15 Å, all at 5.50 Å and all at 5.67 Å, −0.8; none at 2.91 Å, none at 3.15 Å, half at 5.50 Å and half at 5.67 Å, −0.2; none at 2.91 Å, half at 3.15 Å, half at 5.50 Å and none at 5.67 Å, −0.2; parallel, 0; all at 2.91 Å, half at 3.15 Å, half at 5.50 Å and all at 5.67 Å, +3.9. With the full k-points, and relaxed only where that promised a gain, the best other state lies 1.0 meV per Ni lower. That is within these runs' error, and here parallel spins are shown. The gap depends on the order: in vdW-DF2 and on the same k-points, the other state, with opposed spins and no net moment, has a gap that is 0.11 eV wider. The list leaves out further states, from +0.8 up.", "Band gap (vdW-DF2): 0.11 eV, indirect, from the zone-boundary point k = (0, 0, 0.5) to a point near k = (0, 0.3, 0.5). Both edges belong to the majority spin. The least direct gap within one spin is 0.46 eV, at a point near k = (0, 0.25, 0.5). Here k is in the reciprocal axes of the conventional cell."]}, "run_times": {"this_calculation": ["VASP, vdW-DF2 single point, 16 runs: from 23 s (4 atoms, 120 k-points, spin-polarised, light settings) to 2.3 min (8 atoms, 240 k-points, spin-polarised) on 16 vCPUs, summing to 13 min.", "VASP, vdW-DF2 single point, 5 runs (16 atoms, spin-polarised, light settings): from 63 s (60 k-points) to 1.8 min (48 k-points) on 32 vCPUs, summing to 7.1 min.", "The learned potential PET-OMat, finite-difference Hessian to precondition DFT's relaxation (4 atoms): 10 s on 4 vCPUs (AMD EPYC).", "VASP, vdW-DF2 relaxation (4 atoms, 192 k-points, spin-polarised, 5 steps): 6.8 min on 16 vCPUs (AMD EPYC).", "VASP, vdW-DF2 single point with band energies (4 atoms, 480 k-points, bands at 822 k-points, spin-polarised): 2.5 min on 16 vCPUs (Intel Xeon).", "Together these used 9.6 vCPU-hours."]}}